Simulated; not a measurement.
{"formula": "AgBSe2", "space_group": "C2/c", "property": "band gap under pressure", "method": {"name": "r²SCAN+rVV10, from cells of slightly less and more volume with the shape and atoms relaxed, at 0 K", "program": "dft", "known_error": "In our tests of r²SCAN on nine mostly stiff crystals without moments, the gap's dE/d ln V was on average 1.0 eV from the measured one and its dE/dP 7 meV per GPa, though a soft crystal's error per GPa can be many times that."}, "notes": ["Its molecules, chains or layers are only weakly bound to one another, so the modulus, and any slope per GPa, is rough.", "The remaining notes are on the crystal's structure and ground state.", "r²SCAN+rVV10 puts Cu's and Ag's filled d levels too high, so such a compound's gap is typically 0.6 to 1.1 eV too narrow, and can close."], "caution": "Some of these results are doubtful; see the notes after them.", "structure": {"cell": {"a": 8.264, "b": 8.425, "c": 5.49, "beta": 124.55}, "sites": [["Ag", "4e", 0, 0.0447, 0.25], ["B", "4e", 0, 0.492, 0.25], ["Se", "8f", 0.16, 0.3693, 0.6454]], "relaxed_in": "r²SCAN+rVV10", "starting_structure": "a calculated one from the Alexandria database"}, "values": {"gap_slope_with_pressure_meV_per_GPa": null, "gap_slope_with_log_volume_eV": null, "least_direct_gap_slope_with_log_volume_eV": null, "hydrostatic_bulk_modulus_GPa": 11.7}, "ground_state": {"method": "r²SCAN+rVV10", "program": "dft", "energy_above_hull_meV_per_atom": 86, "band_gap_eV": 1.37, "magnetic_order": "none"}, "notes_on_the_results": {"notes": ["With 2% less and more volume (steps of 0.02 in ln V), and the shape and atoms relaxed, the pressure changes by +0.22 and −0.25 GPa, which is a bulk modulus of 11.7 GPa. Each 1% of volume changes a by −0.24%, b by 0.69% and c by 0.02%, and the angles too.", "The r²SCAN+rVV10 gap changes by +1 meV when squeezed and by +26 meV when stretched. Those make no single slope. The squeezed side alone gives a dE/d ln V of −0.05 eV and the stretched side 1.32, and neither counts as a result.", "The least direct gap changes by +15 meV when squeezed and by +5 meV when stretched. Those make no single slope. The squeezed side alone gives a dE/d ln V of −0.75 eV and the stretched side 0.25, and neither counts as a result.", "The remaining notes are on the crystal's structure and ground state.", "The crystal's relaxation moved far from the starting structure.", "Another structure of this formula, one built by analogy with a form of CuBSe₂, in space group I-42d, lies 41 meV per atom below the crystal."]}, "run_times": {"this_property": ["r²SCAN+rVV10 relaxation in a fixed cell, 7 runs (8 atoms, 252 k-points): from 9 s (1 step) to 20 s (5 steps) on 16 vCPUs (AMD EPYC), summing to 1.8 min.", "r²SCAN+rVV10 single point with band energies, 3 runs (8 atoms): from 10 s (60 k-points, bands at 72 k-points) to 12 s (75 k-points, bands at 79 k-points) on 4 vCPUs (AMD EPYC), summing to 33 s.", "Together these used 30 vCPU-minutes."]}}